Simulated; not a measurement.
{"title": "A matched pair for the selective deposition of Ru: Ru(tmm)(CO)₃, with BuSH as the inhibitor, on Ru(0001) and on SiO₂", "precursor": "Ru(tmm)(CO)₃ [tricarbonyl(trimethylenemethane)ruthenium]", "inhibitor": "BuSH [butanethiol]", "co-reactant": "H₂ [hydrogen]", "series": ["Selective deposition: Ru(tmm)(CO)₃ [tricarbonyl(trimethylenemethane)ruthenium], after BuSH [butanethiol], on two surfaces. The first is each member in turn, and the second is amorphous SiO₂ with 4.1 OH per nm²", "Selective deposition: each precursor, after BuSH [butanethiol], on two surfaces. The first is bare Ru(0001), and the second is amorphous SiO₂ with 4.1 OH per nm²", "Selective deposition: Ru(tmm)(CO)₃ [tricarbonyl(trimethylenemethane)ruthenium], after each inhibitor, on two surfaces. The first is bare Ru(0001), and the second is amorphous SiO₂ with 4.1 OH per nm²", "Selective deposition: Ru(tmm)(CO)₃ [tricarbonyl(trimethylenemethane)ruthenium], after BuSH [butanethiol], on two surfaces. The first is bare Ru(0001), and the second is each member in turn"], "method": "Plane-wave PAW DFT, on periodic slabs. Learned potentials quenched any glass and proposed the poses and paths, and r²SCAN+rVV10 refined the lowest, so it gives the structures, bond lengths and charges. The other functionals' energies are single points on those structures, with hybrids only where the slab has a gap. A lower pose or path may exist, and only a few sorts of first reaction were searched. On a layer those were up to three sorts at what is left of the surface, and one attack on the inhibitor.", "known_errors": "Such calculations failed our test of whether they predict a measured selectivity. A kinetic rule, which we fixed beforehand, turned their energies into a call of growth on one surface, on the other, or with no selectivity. It was right for 22 of 50 published cases (44%), where always saying “no selectivity” is right for 25. Of the 25 selective cases it got 6 and had 3 backwards, and it called 9 of the other 25 selective. Where all the functionals agreed it was right for 19 of 38. On 24 further cases it got 11, as does that same guess. This tests the slabs, the energies and that rule together, and says nothing of any one energy's accuracy. The simpler comparisons of rates that are given here weren't tested themselves, and neither they nor the methods' agreement should be read as a forecast of whether or where a film grows. Each surface is one small, ideal patch, which is taken to stay as it is. A rate is that of the most reactive site that was found, however scarce, so a face with few such sites can seem as reactive as one with many. Steps, grain boundaries, dirt, later reactions, the precursor's decomposition in the gas and the growth of nuclei are left out, so a ratio of first steps' rates isn't a film's selectivity. This method's transition states missed our check against measurements: r²SCAN+rVV10 put 18 of 19, mostly of small molecules on silicon and metals, lower against the gas than experiments do, and was off by 0.38 eV on average (76% of their mean size, or 3.7 decades in a rate at 250 °C), and rev-vdW-DF2 by 0.30 eV (59%). A second check judged r²SCAN+rVV10's mean errors by pass marks that we fixed beforehand. Its measurements are mostly of small molecules, and its desorptions mostly of weakly bound ones, near 200 K. The 55 free-energy barriers to desorption from metals were 22% off, mostly too high, which passes, but is no better than guessing one value for all (rev-vdW-DF2 was 30% off, mostly too low, and misses). Without Au and Ag r²SCAN+rVV10's error is 32%, which would miss. The 31 on bare oxides and graphite were 18% off, which passes (rev-vdW-DF2 was 29% off, and misses). The 20 prefactors of desorption were 1.5 decades off, mostly too high, which only just passes, but is no better than guessing one value for all. The 16 free-energy barriers to a first reaction on metals were 26% off, mostly too low, which misses (rev-vdW-DF2 was 26% off, mostly too low, and misses). The 14 free-energy barriers to a layer's decomposition on metals were 51% off, mostly too high, which misses, and is no better than guessing one value for all (rev-vdW-DF2 was 50% off, and misses). The worst was four times too high, in a perfect layer that left its fragments no free site, and 3 more layers gave no value. The 10 chances that a precursor reacts at a collision were 4.2 decades off, too high in 8, which misses, and is no better than guessing one value for all (rev-vdW-DF2 was 4.0 decades off, too high in 8, and misses). About half of those references are our estimates from the dose that saturates a face, whereas the calculation is for its best site. The 12 chances that H₂ or CH₄ reacts at a collision with a metal were 1.6 decades off, too high in 12, which passes (rev-vdW-DF2 was 1.0 decades off, too high in 10, and passes). The 43 full layers' densities were 27% off, which misses. On metals the outcome was right for 42 of 43 molecules that react on heating, and 18 of 27 that leave whole, which misses. Another 5 of its slowest cases hadn't ended. No rate was checked for a precursor of Mo, Ru or Hf, on a native oxide, or for any precursor on a layer. The SiO₂ slab isn't in its lowest form. The values here count from the slab as it was prepared, unless they say otherwise.", "definitions": "Energies are electronic ones, in eV, with no zero-point term. A binding energy, a top and a reaction energy count from the surface and the molecule apart, and are negative where they lie lower. A reaction's top is its highest saddle, or what stands in for one, and its products may lie higher still. Its barrier is that top above the whole molecule's bound state, as it's given. No barrier was searched between that state and the gas or a path's start, so the desorption barrier is taken as the binding's size. A reaction's values are those of the site where its path was followed, and its product may lie lower at another. A table of the fastest reaction's rates takes each method's own fastest at each temperature. But on a layer each reaction's way in from the gas was followed too, and gives the top where it's the harder step. A layer's loss counts from the intact layer, with any co-reactant apart. It's that of one of the better-held molecules, so a weaker one may go sooner, and the last ones later. A method that has no value for it is given r²SCAN+rVV10's in the fates. Those and the uptakes are a freshly dosed layer's, before any co-reactant. A star marks what is bound to the surface, and ·H a molecule or ligand that has taken up a hydrogen.", "rates": {"about": "Rates are by transition-state theory, from each named method's energies on r²SCAN+rVV10's structures, with a value for each temperature. The spread is the range of the methods' logarithms. rev-vdW-DF2 and optB88-vdW are close kin, so their agreement shows little. Gases are ideal, with their translation, rigid rotation, symmetry number and spin. Calculated vibrations are r²SCAN+rVV10's harmonic ones, of the whole molecule and of the surface's light atoms that it engages. A small imaginary one counts as real, and any under 50 cm⁻¹ is raised to that. Estimated vibrations come from a rule of ours, which turns a gas's rigid motions into soft vibrations and is fitted to calculated ones, so their prefactors are only typical ones. On 919 calculated states, most of them outside that fit, it misses the free energy's thermal part by 12% on average (about 13-fold in a rate at 280 °C), and by far more with bulky ligands, so it's shifted to match a like calculated state where there is one. For a bulky precursor that is bonded or reacting on an insulator's layer, that shift instead comes from fits of ours to how tightly its structure is held, made on about 4,000 calculated states. With each face left out in turn, they miss those states' thermal part by 5% on average (about threefold in a rate at 250 °C). They're less sure in the most crowded states, and at a top that is no saddle. On a conductor's layer the same fits are used, and are less sure, since they were made on insulators. They're corrected there by half of their mean miss on the clean face, for that precursor or else for others. Every site is taken to cover 0.2 nm², to match the calculated one, to ignore its neighbours and to trap each molecule that strikes it while it's empty. Desorption follows from that by detailed balance. “At once” marks a constant over kT/h, about 10¹³ s⁻¹, where this theory fails and no spread is given. A reaction's rate is how fast an unreacted site is converted for good, if that were its only reaction. A product can fall back until its by-product leaves, or until a further step uses it up, which is assumed to take a second. Only the time that a site spends unreacted is counted, so a rate can exceed that step's. A layer's group that leaves as a molecule counts as lost only once it's in the gas. An H atom that splits off an arriving molecule on a metal is assumed not to return. The rate includes the wait for a molecule, so it can't exceed the collisions, and methods that all reach that limit may still differ on the barrier. Tunnelling, other conformers and a weakly bound molecule's free gliding are left out, so the spread isn't the whole error. These are single steps on an ideal face, and not rates of growth.", "celsius": [150, 250, 350], "pressures_Pa": {"precursor": 10, "inhibitor": 100, "co-reactant": 100}}, "surfaces": {"Ru(0001)": {"is": "bare Ru(0001)", "work_function_eV": {"r²SCAN+rVV10": 5.15}}, "SiO₂": {"is": "amorphous SiO₂ with 4.1 OH per nm²", "note": "This is one patch of 1.5 nm² of one glass, whose sites differ from each other and from other patches'. It has strained small rings, and hollows about 5 Å deep.", "its_form_here": "These are the values of another form of the surface, 0.02 eV below the prepared one in r²SCAN+rVV10, to which it relaxed once a molecule was taken off.", "slab's_band_edges_from_the_vacuum_eV": {"r²SCAN+rVV10": {"highest_filled": -7.92, "lowest_empty": -1.73}, "HSE06-D3(BJ)": {"highest_filled": -8.86, "lowest_empty": -1.55}}}}, "precursor_on_the_clean_surfaces": {"Ru(0001)": {"cell": "1.01 nm², 64 atoms before the gas, 3×3 k-points and 540 eV", "doubts": ["Some of these results are doubtful; see the notes after them."], "whole_molecule": {"held_by": "10 bonds between its C and the face's Ru, 3 bonds between its Ru and the face's Ru and 1 bond between its O and the face's Ru", "shortest_distances_Å": {"its C to the face's Ru": 2.0, "its Ru to the face's Ru": 2.66, "its O to the face's Ru": 2.19}, "its_most_stretched_bond": "Ru–C, by 61%", "bader_charge_of_the_bound_molecule_e": -1.39, "binding_energy_eV": {"r²SCAN+rVV10": -4.17, "rev-vdW-DF2": -3.54, "optB88-vdW": -3.2, "spread": "0.97 eV (23%)"}, "vibrations": "calculated", "desorption": {"log10_prefactor_per_second_at_250_C": 18.9, "log10_rate_constant_per_second": {"r²SCAN+rVV10": [-32.3, -22.5, -15.8], "rev-vdW-DF2": [-24.7, -16.3, -10.7], "optB88-vdW": [-20.7, -13.1, -8.0], "spread": [11.6, 9.4, 7.8]}}}, "fastest_reaction_by_r²SCAN+rVV10_at_250_C": {"equation": "Ru(tmm)(CO)₃ → C₇H₅O₃Ru* + H*, by C–H scission", "doubts": ["Its top is the highest structure on the lowest way through all that DFT's search calculated, and may be no true saddle.", "Some of these results are doubtful; see the notes after them."], "sort": "scission of one of its C–H bonds", "lengths_at_its_top_Å": {"C–H, parting": 1.57}, "bader_charge_of_the_gas's_atoms_at_its_end_e": -1.74, "reaction_energy_eV": {"r²SCAN+rVV10": -4.55, "rev-vdW-DF2": -3.88, "optB88-vdW": -3.49, "spread": "1.06 eV (23%)"}, "vibrations": "calculated", "log10_prefactor_per_second_at_250_C": 13.1, "notes_on_the_results": {"doubts": ["An approximate top stands in for its transition state, so its rate is rough."]}}, "other_reactions": [{"equation": "Ru(tmm)(CO)₃ → Ru(tmm)(CO)₂* + CO*", "doubts": ["Some of these results are doubtful; see the notes after them."], "r²SCAN+rVV10": {"reaction_energy_eV": -4.26}, "notes_on_the_results": {"doubts": ["At 250 °C its product mostly falls back.", "Its top has no imaginary vibration among the atoms that were moved, so it's very flat, or needs more of the face to move.", "Its reaction energy is that of a lower form of the product, to which no way was calculated."]}}], "notes_on_the_results": {"doubts": ["The bound molecule has a bond far longer than in the gas (Ru–C, by 61%), so it's only loosely called whole. Its binding, and the barriers that count from it, are those of a molecule that has already opened or partly come apart."]}}, "SiO₂": {"cell": "1.45 nm², 101 atoms before the gas, 1×1 k-points and 540 eV", "whole_molecule": {"held_by": "1 hydrogen bond between its O and the face's H", "shortest_distances_Å": {"its O to the face's H": 2.04}, "bader_charge_of_the_bound_molecule_e": 0.04, "binding_energy_eV": {"r²SCAN+rVV10": -0.86, "rev-vdW-DF2": -0.73, "optB88-vdW": -1.06, "HSE06-D3(BJ)": -0.93, "ωB97M-V": -0.89, "spread": "0.33 eV (38%)"}, "vibrations": "calculated", "desorption": {"log10_prefactor_per_second_at_250_C": 17.6, "log10_rate_constant_per_second": {"r²SCAN+rVV10": [8.8, 10.5, 11.6], "rev-vdW-DF2": [10.3, 11.7, 12.7], "optB88-vdW": [6.3, 8.5, 9.9], "HSE06-D3(BJ)": [7.9, 9.8, 11.0], "ωB97M-V": [8.4, 10.2, 11.4], "spread": [4.0, 3.2, 2.8]}}}, "fastest_reaction_by_r²SCAN+rVV10_at_250_C": {"equation": "O–H* + Ru(tmm)(CO)₃ → O–Ru(CO)₃(tmm·H)*", "doubts": ["Some of these results are doubtful; see the notes after them."], "sort": "addition of the face's O–H to its tmm ligand and its Ru", "lengths_at_its_top_Å": {"O–H, parting": 1.51, "H–C, forming": 1.3, "Ru–O, forming": 3.41}, "bader_charge_of_the_gas's_atoms_at_its_end_e": 0.73, "reaction_energy_eV": {"r²SCAN+rVV10": -1.23, "rev-vdW-DF2": -1.05, "optB88-vdW": -1.39, "HSE06-D3(BJ)": -1.19, "ωB97M-V": -1.33, "spread": "0.34 eV (28%)"}, "vibrations": "calculated", "log10_prefactor_per_second_at_250_C": 12.0, "notes_on_the_results": {"doubts": ["By r²SCAN+rVV10 at 250 °C its product mostly falls back, so its rate rests on the assumed further step, and would be higher if that is quicker.", "Its reaction energy is that of a lower form of the product, to which no way was calculated."]}}, "other_reactions": [{"equation": "Ru(tmm)(CO)₃ → Ru(tmm)(CO)₂* + CO", "doubts": ["Some of these results are doubtful; see the notes after them."], "r²SCAN+rVV10": {"reaction_energy_with_the_by_product_in_the_gas_eV": 0.93}, "notes_on_the_results": {"doubts": ["Its saddle is very loose, or another motion's."]}}]}}, "inhibitor_on_the_clean_surfaces": {"Ru(0001)": {"cell": "1.01 nm², 64 atoms before the gas, 3×3 k-points and 510 eV", "whole_molecule": {"held_by": "2 bonds between its S and the face's Ru", "shortest_distances_Å": {"its S to the face's Ru": 2.3}, "bader_charge_of_the_bound_molecule_e": -0.01, "binding_energy_eV": {"r²SCAN+rVV10": -2.08, "rev-vdW-DF2": -1.77, "optB88-vdW": -1.71, "spread": "0.37 eV (18%)"}, "vibrations": "calculated", "desorption": {"log10_prefactor_per_second_at_250_C": 18.3, "log10_rate_constant_per_second": {"r²SCAN+rVV10": [-5.8, -1.2, 1.9], "rev-vdW-DF2": [-2.1, 1.8, 4.5], "optB88-vdW": [-1.4, 2.4, 4.9], "spread": [4.4, 3.6, 3.0]}}}, "fastest_reaction_by_r²SCAN+rVV10_at_250_C": {"equation": "BuSH → SBu* + H*, by S–H scission", "sort": "scission of its S–H bond", "lengths_at_its_top_Å": {"S–H, parting": 1.4}, "bader_charge_of_the_gas's_atoms_at_its_end_e": -0.54, "vibrations": "calculated", "log10_prefactor_per_second_at_250_C": 12.3}, "other_reactions": [{"equation": "BuSH → C₄H₉S* + H*, by C–H scission", "doubts": ["Some of these results are doubtful; see the notes after them."], "notes_on_the_results": {"doubts": ["Its reaction energy is that of a lower form of the product, to which no way was calculated."]}}]}, "SiO₂": {"cell": "1.45 nm², 101 atoms before the gas, 1×1 k-points and 540 eV", "whole_molecule": {"held_by": "2 hydrogen bonds between its S and the face's H", "shortest_distances_Å": {"its S to the face's H": 2.17}, "bader_charge_of_the_bound_molecule_e": 0.09, "binding_energy_eV": {"r²SCAN+rVV10": -0.94, "rev-vdW-DF2": -0.9, "optB88-vdW": -1.14, "HSE06-D3(BJ)": -1.03, "ωB97M-V": -0.94, "spread": "0.24 eV (26%)"}, "vibrations": "calculated", "desorption": {"log10_prefactor_per_second_at_250_C": 17.4, "log10_rate_constant_per_second": {"r²SCAN+rVV10": [7.6, 9.5, 10.8], "rev-vdW-DF2": [8.1, 9.9, 11.1], "optB88-vdW": [5.2, 7.5, 9.1], "HSE06-D3(BJ)": [6.5, 8.6, 10.0], "ωB97M-V": [7.6, 9.5, 10.8], "spread": [2.9, 2.4, 2.0]}}}, "fastest_reaction_by_r²SCAN+rVV10_at_250_C": {"equation": "OH* + BuSH → SBu* + H₂O", "sort": "condensation of its S–H with the face's O–H group", "lengths_at_its_top_Å": {"S–H, parting": 1.68, "Si–O, parting": 1.74, "H–O, forming": 1.16, "Si–S, forming": 2.47}, "desorption_barrier_of_the_by_product_eV": {"r²SCAN+rVV10": 0.2, "rev-vdW-DF2": 0.06, "optB88-vdW": 0.13, "HSE06-D3(BJ)": 0.06, "ωB97M-V": 0.17, "spread": "0.14 eV (70%)"}, "vibrations": "calculated", "log10_prefactor_per_second_at_250_C": 11.9}, "other_reactions": [{"equation": "BuSH → SBu* + H*, by S–H scission, opening one of the face's Si–O bonds", "notes_on_the_results": {"doubts": ["At 250 °C its product mostly falls back.", "A path with a saddle 0.12 eV lower was passed over, for its poorer product or its other stages."]}}]}}, "inhibitor_layers": {"Ru(0001)": {"form": "a layer of C₄H₉S from BuSH, held by S–Ru bonds (BuSH → C₄H₉S* + ½ H₂)", "molecules_in_the_cell": 9, "molecules_per_nm2": 5.7, "height_Å": 7.7, "bonds_to_the_face": {"S–Ru": {"for_each_molecule": 2.8, "mean_Å": 2.37}}, "share_of_the_face_hidden_from_above": 0.99, "widest_opening_from_above_Å": 0.2, "widest_opening_with_one_missing_Å": 2.3, "energy_of_adding_the_first_eV": {"r²SCAN+rVV10": -2.93, "rev-vdW-DF2": -2.64, "optB88-vdW": -2.6, "spread": "0.33 eV (11%)"}, "loss_by_heat": {"equation": "C₄H₉S* → C₄H₉* + S*", "doubts": ["Some of these results are doubtful; see the notes after them."], "reaction_energy_eV": {"r²SCAN+rVV10": 0.16, "rev-vdW-DF2": 0.11, "optB88-vdW": 0.09, "spread": "0.07 eV (44%)"}, "vibrations": "calculated and estimated", "log10_rate_of_crossing_its_top_per_molecule_per_second": {"r²SCAN+rVV10": [4.7, 6.3, 7.4], "rev-vdW-DF2": [5.4, 6.8, 7.8], "optB88-vdW": [5.0, 6.5, 7.6], "spread": [0.7, 0.5, 0.4]}, "notes_on_the_results": {"doubts": ["By r²SCAN+rVV10 at 250 °C its product mostly falls back, so its rate of crossing is an upper limit on its decomposing by this path.", "In C₄H₉S* → C₄H₉* + S* nothing was followed to the gas. Its products were reached by no joined path, and may still lie far above their lowest places. So the molecule may decompose nearly as fast as it crosses that top.", "Its reaction energy is that of a lower form of the product, to which no way was calculated.", "The layer is crowded, in that its weakest molecule gains 1.0 eV less than a lone one in r²SCAN+rVV10. Any one molecule's loss can relieve that, so a fast loss may only thin the layer.", "Some states of C₄H₉S* → C₄H₈ + SH* were found at another of the layer's molecules than its first path, so the atoms that are listed for those may be a bystander's."]}}, "loss_by_H₂": {"equation": "C₄H₉S* + H₂ → BuSH + H*", "doubts": ["Some of these results are doubtful; see the notes after them."], "note": "In r²SCAN+rVV10 its top is crossed far faster than this, and the rate is set by the escape of what leaves.", "reaction_energy_with_the_by_product_adsorbed_eV": {"r²SCAN+rVV10": 0.46, "rev-vdW-DF2": 0.58, "optB88-vdW": 0.65, "spread": "0.19 eV (41%)"}, "reaction_energy_with_the_by_product_in_the_gas_eV": {"r²SCAN+rVV10": 1.57, "rev-vdW-DF2": 1.49, "optB88-vdW": 1.74, "spread": "0.25 eV (16%)"}, "vibrations": "calculated", "log10_rate_per_molecule_per_second": {"r²SCAN+rVV10": [-9.5, -5.2, -2.9], "rev-vdW-DF2": [-7.8, -4.5, -2.4], "optB88-vdW": [-10.8, -6.9, -4.3], "spread": [3.0, 2.4, 1.9]}, "notes_on_the_results": {"doubts": ["Another proposed path, which might be lower, came to nothing in DFT.", "A stretch of its way has no located saddle, and a higher one may lie there.", "Its saddle is very loose, or another motion's.", "This is of H₂'s binding. No bound state of the whole molecule was found.", "The layer is crowded, in that its weakest molecule gains 1.0 eV less than a lone one in r²SCAN+rVV10. Any one molecule's loss can relieve that, so a fast loss may only thin the layer."]}}}, "SiO₂": {"form": "a layer of C₄H₉S from BuSH, held by S–Si bonds, in place of some of the face's OH (BuSH + OH* → C₄H₉S* + H₂O)", "molecules_in_the_cell": 5, "molecules_per_nm2": 3.4, "height_Å": 3.5, "bonds_to_the_face": {"S–Si": {"for_each_molecule": 1.0, "mean_Å": 2.11}}, "share_of_the_face_hidden_from_above": 0.94, "widest_opening_from_above_Å": 1.6, "widest_opening_with_one_missing_Å": 2.4, "face's_protons_left_in_the_cell": {"O–H": 1}, "energy_of_adding_the_first_eV": {"r²SCAN+rVV10": 0.24, "rev-vdW-DF2": 0.19, "optB88-vdW": 0.06, "HSE06-D3(BJ)": 0.06, "ωB97M-V": 0.2, "spread": "0.18 eV (75%)"}, "notes_on_the_results": {"doubts": ["By r²SCAN+rVV10 this form wouldn't be taken up in 100 s at 100 Pa and then stay for a second, between 100 and 300 °C, so the layer may not form.", "At 200 °C, with the inhibitor at 100 Pa and what it gives off at 0.1 Pa, this layer's free energy is about 1.7 eV a cell above that of the clean face, by r²SCAN+rVV10 and a lone molecule's thermal terms. So it would fill only with more of the inhibitor, or less of that gas."]}}}, "precursor_on_a_full_layer": {"Ru(0001)": {"note": "These take the layer as given, though r²SCAN+rVV10 doesn't show it to stay at 150 or 250 or 350 °C.", "whole_molecule": {"held_by": "no bond or hydrogen bond, going by distances", "shortest_distances_Å": {"its C to an inhibitor's H": 2.79}, "height_of_its_Ru_above_the_undisturbed_layer's_highest_heavy_atom_Å": 3.1, "bader_charge_of_the_bound_molecule_e": -0.01, "binding_energy_eV": {"r²SCAN+rVV10": -0.4, "rev-vdW-DF2": -0.31, "optB88-vdW": -0.5, "spread": "0.19 eV (48%)"}, "vibrations": "estimated", "desorption": {"log10_rate_constant_per_second": {"r²SCAN+rVV10": ["at once", "at once", "at once"], "rev-vdW-DF2": ["at once", "at once", "at once"], "optB88-vdW": [12.9, "at once", "at once"]}}}}, "SiO₂": "It wasn't calculated, since this layer isn't shown to stay at any of these temperatures, by any of the methods."}, "precursor_on_a_layer_with_one_molecule_missing": {"Ru(0001)": {"note": "These take the layer as given, though r²SCAN+rVV10 doesn't show it to stay at 150 or 250 or 350 °C.", "not_searched": ["The products of scission of its Ru–CO bond didn't keep their bonds as DFT relaxed them."], "whole_molecule": {"held_by": "no bond or hydrogen bond, going by distances", "shortest_distances_Å": {"its H to an inhibitor's H": 2.17}, "height_of_its_Ru_above_the_undisturbed_layer's_highest_heavy_atom_Å": 2.1, "bader_charge_of_the_bound_molecule_e": -0.01, "binding_energy_eV": {"r²SCAN+rVV10": -0.52, "rev-vdW-DF2": -0.46, "optB88-vdW": -0.69, "spread": "0.23 eV (44%)"}, "vibrations": "estimated", "desorption": {"log10_rate_constant_per_second": {"r²SCAN+rVV10": [12.7, "at once", "at once"], "rev-vdW-DF2": ["at once", "at once", "at once"], "optB88-vdW": [10.6, 12.0, 12.8]}}}, "fastest_reaction_by_r²SCAN+rVV10_at_250_C": {"equation": "Ru(tmm)(CO)₃ → C₇H₅O₃Ru* + H*, by C–H scission", "doubts": ["Some of these results are doubtful; see the notes after them."], "sort": "scission of one of its C–H bonds", "lengths_at_its_top_Å": {"C–H, parting": 1.51}, "reaction_energy_eV": {"r²SCAN+rVV10": -0.26, "rev-vdW-DF2": 0.15, "optB88-vdW": -0.02, "spread": "0.41 eV (158%)"}, "vibrations": "estimated", "log10_prefactor_per_second_at_250_C": 11.2, "notes_on_the_results": {"doubts": ["By r²SCAN+rVV10 at 250 °C its H could return within a second, so its rate holds only if that H is carried off.", "Its saddle wasn't followed down to the reactants and the products."]}}, "other_reactions": [{"doubts": ["Some of these results are doubtful; see the notes after them."], "r²SCAN+rVV10": {"reaction_energy_with_the_by_product_in_the_gas_eV": 0.19}, "notes_on_the_results": {"doubts": ["Its top is a constrained structure, and no saddle.", "Its top is a structure with its bonds held at the far end of the learned potential's path, which was still rising there.", "The path was still rising at its top, so the true one may be higher, unless that rise was only the springs' strain.", "In the learned potential its products didn't keep the equation's bonds while they lay together on the surface, so only their energy apart is given.", "Other bonds changed too, or an inhibitor was pushed up, and the energies include that."]}}]}, "SiO₂": "It wasn't calculated, since this layer isn't shown to stay at any of these temperatures, by any of the methods."}, "comparison": {"about": "These are calculated steps on ideal slabs, and no forecast of whether or where a film grows, even where the methods agree. A rule that we built on such steps called 22 of 50 published cases of selective deposition rightly (44%), where always saying “no selectivity” gets 25. What follows comes from the same states as the rates above. The precursor's uptake is how often an empty site gains it for at least a second. Where the bound molecule stays that long, every collision is assumed to count, less any that a calculated saddle before that state turns back. Otherwise it's the collisions times the chance of its likeliest reaction that leaves its central atom there. It has a range where a product can fall back or carry that atom off, or where the whole molecule, if it ignored its neighbours, would fill most sites but leaves within a second, as the further step that uses that state up takes a second or no time. Where r²SCAN+rVV10 has a by-product leave within that second, its calculated exit is the further step, and gives no range. By our own criterion the inhibitor stays where a lone molecule takes the layer's form within 100 s at 100 Pa, and then can't return to the gas within a second. A form that loses an H to a metal, or an acidic one to a bare metallic nitride's N or a metal's adsorbed O (whose hop to the metal is assumed), stays instead unless it's over 0.2 eV uphill in free energy, with that H adsorbed or gone as H₂ at 0.1 Pa, and always where we lack the H's energy. The layer is then taken to be complete, unless heat removes one of its molecules, or takes one over the top of a scission on a metal (other than a β hydrogen's), within a second, which may only thin it, and the precursor then has no rate. Nor has it where a form that wouldn't last crosses such a top, or loses one of two fragments other than H, sooner than it returns to the gas. Otherwise, where no form stays the surface is taken to be clean, though a few molecules may still break there, and where only another form does, whose layer wasn't calculated, the precursor has no rate. A layer is full by our own cut-off on what a further molecule gains, and a missing molecule's site is as it was before the inhibitor came. Further bonds, cross-links and reactions of a molecule's leftover ligands are left out, and only a few sorts of loss were searched. A form that has given off a by-product is assumed not to return, though on a hydroxylated oxide it might, by taking a neighbouring OH's proton.", "the_inhibitor's_fate": {"Ru(0001)": {"r²SCAN+rVV10": ["thins or decomposes", "thins or decomposes", "thins or decomposes"], "rev-vdW-DF2": ["thins or decomposes", "thins or decomposes", "thins or decomposes"], "optB88-vdW": ["thins or decomposes", "thins or decomposes", "thins or decomposes"]}, "SiO₂": {"r²SCAN+rVV10": ["reacts too slowly to stay", "reacts too slowly to stay", "reacts too slowly to stay"], "rev-vdW-DF2": ["reacts too slowly to stay", "reacts too slowly to stay", "reacts too slowly to stay"], "optB88-vdW": ["reacts too slowly to stay", "reacts too slowly to stay", "reacts too slowly to stay"], "HSE06-D3(BJ)": ["reacts too slowly to stay", "reacts too slowly to stay", "reacts too slowly to stay"], "ωB97M-V": ["reacts too slowly to stay", "reacts too slowly to stay", "reacts too slowly to stay"]}}, "log10_of_the_precursor's_uptake_on_Ru(0001)_over_that_on_SiO₂": {"without the inhibitor": {"r²SCAN+rVV10": [7.6, 8.0, "7.0 to 9.6"], "rev-vdW-DF2": [8.5, "7.9 to 9.6", "7.5 to 11.0"], "optB88-vdW": [4.5, "4.7 to 6.4", "4.8 to 8.3"], "spread": [4.0, 3.3, 2.7]}}, "at_250_C": {"the inhibitor": "By r²SCAN+rVV10, on Ru(0001) the inhibitor thins or decomposes, and on SiO₂ it reacts too slowly to stay. On Ru(0001) heat breaks up a better-held molecule of the layer in very roughly 10^-6 s (C₄H₉S* → C₄H₉* + S*, +0.2 eV), though its fragments may rejoin. What that leaves can differ from the calculated gap.", "without the inhibitor": "By r²SCAN+rVV10, on Ru(0001) the precursor binds by 4.2 eV and stays, and is assumed to be taken up at every collision, which is an upper limit, as any barrier on its way in is left out. On Ru(0001) its bound state already has a bond far longer than in the gas, and so is partly reacted. On SiO₂ the precursor is taken up by reacting (O–H* + Ru(tmm)(CO)₃ → O–Ru(CO)₃(tmm·H)*), at about 10^-4 s⁻¹. Its calculated uptake is at least tenfold faster on Ru(0001) by all 3 methods."}}, "run_times": {"about": "Measured hours of all the calculations that this pair draws on, most of which other records share. A card is a GPU.", "programs": ["dft", "dft", "PET-MAD-S 1.6.0", "dft-python", "simple-dftd3 1.7"], "r²SCAN+rVV10": {"core_hours": 2100.76}, "rev-vdW-DF2": {"core_hours": 303.87}, "optB88-vdW": {"core_hours": 305.76}, "HSE06-D3(BJ)": {"core_hours": 1.42, "card_hours": 0.14}, "ωB97M-V": {"core_hours": 5.22, "card_hours": 0.27}, "searches, and other runs": {"core_hours": 985.52, "card_hours": 0.3}}}